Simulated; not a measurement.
{"formula": "KGdMnS3", "space_group": "Cmcm", "property": "effective masses", "method": {"name": "r²SCAN+rVV10 without spin–orbit coupling or phonons, as the bare bands' conductivity masses, averaged over each edge's carriers at 300 K", "program": "The DFT code and BoltzTraP2 26.3.1"}, "notes": ["A carrier's mass is the harmonic mean over directions.", "The distance to the next band is the least at one k-point, among the states within 0.1 eV of the edge.", "The masses are averaged over magnetic domains.", "Spin–orbit coupling on its heavy atoms can change the masses markedly.", "The moments are held in their order, which a real crystal may have lost at 300 K. Another order, even of nearly the same energy, can halve or double a heavy mass.", "The remaining notes are on the crystal's structure and ground state.", "Without a U, the gap in r²SCAN+rVV10 of a compound with moments on an open d shell can be several times too narrow.", "r²SCAN+rVV10 can choose the wrong magnetic order, or give one to a crystal that really has none."], "caution": "Some of these results are doubtful; see the notes after them.", "values": {"electron_mass_mₑ": 3.3, "electron_masses_by_direction_mₑ": {"along c": 2.1, "along a": 2.6, "along b": 20}, "electron_density_of_states_mass_mₑ": 3.7, "effective_density_of_conduction_states_at_300_K_per_cm3": 1.8e+20, "distance_to_the_next_conduction_band_of_its_spin_eV": 0.07, "hole_mass_mₑ": 3.1, "hole_masses_by_direction_mₑ": {"along b": 2.1, "along a": 4.1, "along c": 4.2}, "hole_density_of_states_mass_mₑ": 4.1, "effective_density_of_valence_states_at_300_K_per_cm3": 2.1e+20, "distance_to_the_next_valence_band_of_its_spin_eV": 0.0}, "structure": {"cell": {"a": 4.034, "b": 13.836, "c": 10.714}, "sites": [["K", "4c", 0, 0.2575, 0.25], ["Gd", "4a", 0, 0, 0], ["Mn", "4c", 0, 0.5366, 0.25], ["S", "4c", 0, 0.9391, 0.25], ["S", "8f", 0, 0.3728, 0.5655]], "relaxed_in": "r²SCAN+rVV10", "starting_structure": "a calculated one from the Open Quantum Materials Database"}, "ground_state": {"method": "r²SCAN+rVV10", "program": "dft", "energy_above_hull_meV_per_atom": 36, "magnetic_order": "antiferromagnetic"}, "notes_on_the_results": {"notes": ["The magnetic cell is twice as large as the crystal's primitive cell. That folds the bands, so the next band can be the same one, brought from another wavevector."], "on_the_method": {"known_error": "We have no test on magnets or on bands as narrow as its electrons' and holes', whose masses depend strongly on the functional, and whose real carriers often hop as small polarons."}}, "run_times": {"this_property": ["r²SCAN+rVV10 single point with band energies, 7 runs (24 atoms, 72 k-points, spin-polarised): from 46 s (bands at 2 k-points) to 5.6 min (bands at 320 k-points) on 16 vCPUs, summing to 26 min.", "BoltzTraP2, band interpolation and Boltzmann transport (24 atoms, 20 bands, 727 irreducible k-points): 20 s on 4 vCPUs (Intel Xeon).", "Together these used 6.9 vCPU-hours."]}}